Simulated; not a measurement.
{"formula": "Ba4BiSbO", "space_group": "Cmcm", "property": "band gap", "method": {"name": "HSE06, without phonons or spin–orbit coupling, but for the values that name the coupling", "program": "dft", "known_error": "In our tests on 56 compounds of Tl, Pb or Bi, HSE06 without spin–orbit coupling missed the measured gap by 0.5 eV on average, and was usually too wide."}, "notes": ["The change that spin–orbit coupling makes to the gap is from HSE06 made self-consistent with it.", "In our tests on 16 gaps under 4 eV, HSE06 with the coupling was 0.2 eV narrower than measured on average, and it can be 1 eV narrower in an ionic crystal.", "Coordinates of k are in the reciprocal axes of the conventional cell.", "The remaining notes are on the crystal's structure and ground state.", "The ground state's two gaps alone don't show whether spin–orbit coupling has inverted the bands."], "caution": "Some of these results are doubtful; see the notes after them.", "structure": {"cell": {"a": 7.437, "b": 18.436, "c": 7.442}, "sites": [["Ba", "4c", 0, 0.0743, 0.25], ["Ba", "4c", 0, 0.4157, 0.25], ["Ba", "8d", 0.25, 0.25, 0], ["Bi", "4c", 0, 0.6108, 0.25], ["Sb", "4c", 0, 0.8864, 0.25], ["O", "4c", 0, 0.2603, 0.25]], "relaxed_in": "r²SCAN+rVV10", "starting_structure": "a calculated one from the Alexandria database"}, "values": {"band_gap_eV": 1.1, "gap_type": "direct", "valence_top_at": "zone-boundary point k = (0, 1, 0)", "conduction_bottom_at": "zone-boundary point k = (0, 1, 0)", "least_direct_gap_eV": 1.1, "band_gap_with_spin_orbit_eV": 0.66, "least_direct_gap_with_spin_orbit_eV": 0.66}, "ground_state": {"method": "r²SCAN+rVV10", "program": "dft", "energy_above_hull_meV_per_atom": 7, "band_gap_eV": 0.87, "band_gap_with_spin_orbit_eV": 0.48, "magnetic_order": "none"}, "notes_on_the_results": {"notes": ["In so narrow a gap the coupling may have inverted the bands, which this calculation doesn't check.", "The remaining notes are on the crystal's structure and ground state.", "The crystal lies 7 meV per atom above another structure of this formula, one from OQMD in space group I4mm."]}, "run_times": {"this_property": ["HSE06 single point with band energies (14 atoms, 36 k-points, bands at 1 k-point): 21 s on 32 vCPUs (AMD EPYC).", "HSE06 single point with band energies, 2 runs (14 atoms, bands at 2 k-points): 19 s (15 k-points) and 28 s (3×3×3 k-mesh) on 16 vCPUs (AMD EPYC).", "HSE06+SOC single point with band energies (14 atoms, 3×3×3 k-mesh, bands at 1 k-point): 82 s on 32 vCPUs (AMD EPYC).", "Together these used 67 vCPU-minutes."]}}